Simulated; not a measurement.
{"formula": "MgZnPdO4", "space_group": "Imma", "property": "Raman spectrum", "method": {"name": "harmonic modes at Γ, from force constants, Born charges and Raman tensors by perturbation theory in r²SCAN, with Placzek's formula for a powder's areas at 532 nm and 300 K, off resonance", "program": "The DFT code, with our own scripts for the modes, their symmetries and their areas", "known_error": "In our tests on 40 insulators, half of 110 measured Raman lines were met within 1.4%, and nine in ten within 7%; the line of largest area was the one that is measured strongest in 8 of 10 crystals (whose spectra we took from memory), and no efficiency was set against a measured one."}, "notes": ["Strongest means of largest area. Widths aren't calculated, and a narrow line may stand taller.", "Only a few kinds of bond are examined in naming a mode's motion, so it may also stretch others.", "The remaining notes are on the crystal's structure and ground state.", "The gap of an oxide of Zn, Cd, In or tetravalent Sn in r²SCAN is often half the real one."], "caution": "Some of these results are doubtful; see the notes after them.", "structure": {"cell": {"a": 5.909, "b": 6.044, "c": 8.466}, "sites": [["Mg", "4c", 0.25, 0.25, 0.25], ["Zn", "4e", 0, 0.25, 0.6468], ["Pd", "4a", 0, 0, 0], ["O", "8h", 0, 0.0209, 0.2368], ["O", "8i", 0.2274, 0.25, 0.0026]], "relaxed_in": "r²SCAN", "starting_structure": "a calculated one from the Alexandria database"}, "values": {"lines_allowed_by_symmetry": 15, "strongest_line_cm-1": 563, "strongest_line_percent_of_area": 45, "strongest_line_efficiency_1e-9_per_cm_per_sr": 2300, "total_efficiency_1e-9_per_cm_per_sr": 5200, "lines": [{"frequency_cm-1": 147, "symmetry": "B2g", "area_percent_of_strongest": 3, "kinetic_energy_and_motion": "Zn 98%"}, {"frequency_cm-1": 161, "symmetry": "Ag", "area_percent_of_strongest": 17, "kinetic_energy_and_motion": "Zn 93%"}, {"frequency_cm-1": 177, "symmetry": "B3g", "area_percent_of_strongest": "<1", "kinetic_energy_and_motion": "Zn 86%"}, {"frequency_cm-1": 330, "symmetry": "B1g", "area_percent_of_strongest": "<1", "kinetic_energy_and_motion": "O 100%"}, {"frequency_cm-1": 347, "symmetry": "B2g", "area_percent_of_strongest": 8, "kinetic_energy_and_motion": "O 99%"}, {"frequency_cm-1": 376, "symmetry": "Ag", "area_percent_of_strongest": "<1", "kinetic_energy_and_motion": "O 95%"}, {"frequency_cm-1": 458, "symmetry": "B3g", "area_percent_of_strongest": 5, "kinetic_energy_and_motion": "O 93%"}, {"frequency_cm-1": 474, "symmetry": "B2g", "area_percent_of_strongest": "<1", "kinetic_energy_and_motion": "O 99%"}, {"frequency_cm-1": 497, "symmetry": "B1g", "area_percent_of_strongest": 34, "kinetic_energy_and_motion": "O 100%; stretches Pd–O"}, {"frequency_cm-1": 513, "symmetry": "Ag", "area_percent_of_strongest": 16, "kinetic_energy_and_motion": "O 99%; stretches Pd–O"}, {"frequency_cm-1": 517, "symmetry": "B2g", "area_percent_of_strongest": 6, "kinetic_energy_and_motion": "O 100%; stretches Zn–O"}, {"frequency_cm-1": 529, "symmetry": "B3g", "area_percent_of_strongest": "<1", "kinetic_energy_and_motion": "O 97%; stretches Pd–O"}, {"frequency_cm-1": 563, "symmetry": "Ag", "area_percent_of_strongest": 100, "kinetic_energy_and_motion": "O 99%; stretches Pd–O and Zn–O"}, {"frequency_cm-1": 602, "symmetry": "B3g", "area_percent_of_strongest": 1, "kinetic_energy_and_motion": "O 95%; stretches Zn–O and Pd–O"}, {"frequency_cm-1": 648, "symmetry": "Ag", "area_percent_of_strongest": 35, "kinetic_energy_and_motion": "O 99%; stretches Zn–O"}], "optical_modes_by_where_symmetry_allows_them": {"Raman": "5Ag + 2B1g + 4B2g + 4B3g", "infrared": "8B1u + 6B2u + 6B3u", "neither Raman nor infrared": "4Au"}, "mean_electronic_permittivity": 5.78}, "ground_state": {"method": "r²SCAN", "program": "dft", "energy_above_hull_meV_per_atom": 0, "magnetic_order": "none"}, "notes_on_the_results": {"notes": ["In the vibration at 563 cm⁻¹, with the largest move of an atom taken as 0.1 Å, the first-order changes of length include −0.04 to +0.08 Å for Zn–O (1.91 to 2.05 Å long, and changing most at 2.05), −0.07 to −0.03 Å for Pd–O (2.01 to 2.02 Å long) and +0.01 to +0.04 Å for Mg–O (2.03 to 2.10 Å long, and changing most at 2.03).", "For the three strongest lines, the sites with at least 15% of the kinetic energy are: O2 (70%) and O1 (29%) in the Ag line at 563 cm⁻¹; O1 (85%) in the Ag line at 648 cm⁻¹; O2 (100%) in the B1g line at 497 cm⁻¹. An element's sites are numbered in the structure's order.", "With a least direct gap of only 1.06 eV in r²SCAN, the Raman strengths are rough, and in our test a gap of 1.2 eV gave ZnO the wrong strongest line. They grow fast as a gap narrows, so any error in the gap shows in them, and a laser of 2.33 eV that is near the real gap, or above it, gives other strengths, by resonance.", "A separate calculation of its harmonic spectrum, by frozen waves, found no imaginary mode at its own wavevectors."]}, "run_times": {"this_property": ["r²SCAN DFPT Γ-point phonons, permittivity and Born charges with their ground state (14 atoms, 144 k-points, further k-points of its own for the field's response): 52 s on 16 vCPUs (Intel Xeon).", "r²SCAN DFPT Raman tensors and χ⁽²⁾ with their ground state (14 atoms, 4×4×4 k-mesh, 6×6×6 k-mesh for the density and further k-points of its own for the field's response): 5.2 min on 16 vCPUs (Intel Xeon).", "Together these used 97 vCPU-minutes."]}}